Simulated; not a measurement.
{"series": "surface segregation, as its sublattice changes (dopant: B; crystal: 3C-SiC; face: (001)-2×1; cover: H)", "what_changes": "its sublattice", "about": "These values are gathered from the members' own records, and the series may have further members that aren't given here. A pair of members is compared in the methods that have both. The methods disagree on it if two put it in opposite orders, each by more than any stated margin, and it's otherwise too close to tell if one is within that margin. Signs are counted likewise. A percentage is null where the mean size is within the margin. Agreement between methods doesn't show that they're right.", "quantities": [{"quantity": "the segregation energy from a deep layer to the lowest site in the outermost layer of the atoms that it replaces, with any cover left in place, in eV", "methods_and_checks": ["Plane-wave PAW DFT on slabs in the DFT code, with no zero-point terms. The structures were relaxed with r²SCAN+rVV10, and any other method is a single point on those. This sort of step missed our check against measurements. Against 6 measured segregation enthalpies on Si(001) and Ge(001), r²SCAN+rVV10 was off by 0.29 eV on average (53% of their mean size), and too low in 4. On the same structures the error was 0.30 eV (53%) in HSE06-D3(BJ), 0.26 eV (47%) in rev-vdW-DF2, 0.28 eV (51%) in RPBE. Of 9 differences over 0.3 eV between those cases, r²SCAN+rVV10 had the right sign in 8, and was off by 0.39 eV (72%) on average. The references are all one laboratory's, from growth that may not have reached equilibrium, and no compound was checked. RPBE has no dispersion term, so can put a state that dispersion binds, as it does a large adsorbed molecule, far too high. The methods' agreement is therefore also counted without it. "], "members": [{"member": "C sites", "r²SCAN+rVV10": -0.63, "HSE06-D3(BJ)": -0.68, "rev-vdW-DF2": -0.54, "RPBE": -0.51}, {"member": "Si sites", "note": "Its own record lists a doubt.", "r²SCAN+rVV10": -1.61, "HSE06-D3(BJ)": -1.74, "rev-vdW-DF2": -1.47, "RPBE": -1.51}], "agreement": {"margin": 0.03, "all methods but RPBE": {"on_each_member's_sign": {"agree": 2, "disagree": 0}, "on_each_pair's_order": {"agree": 1, "disagree": 0}}, "all methods": {"on_each_member's_sign": {"agree": 2, "disagree": 0}, "on_each_pair's_order": {"agree": 1, "disagree": 0}}, "HSE06-D3(BJ) against r²SCAN+rVV10": {"on_each_member's_sign": {"agree": 2, "disagree": 0}, "on_each_pair's_order": {"agree": 1, "disagree": 0}, "mean_difference": -0.09, "mean_absolute_difference_as_percent_of_the_mean_size": 8.0, "mean_absolute_difference_in_changes_between_members_as_percent_of_their_mean_size": 8.2}, "rev-vdW-DF2 against r²SCAN+rVV10": {"on_each_member's_sign": {"agree": 2, "disagree": 0}, "on_each_pair's_order": {"agree": 1, "disagree": 0}, "mean_difference": 0.115, "mean_absolute_difference_as_percent_of_the_mean_size": 10.3, "mean_absolute_difference_in_changes_between_members_as_percent_of_their_mean_size": 5.1}, "RPBE against r²SCAN+rVV10": {"on_each_member's_sign": {"agree": 2, "disagree": 0}, "on_each_pair's_order": {"agree": 1, "disagree": 0}, "mean_difference": 0.11, "mean_absolute_difference_as_percent_of_the_mean_size": 9.8, "mean_absolute_difference_in_changes_between_members_as_percent_of_their_mean_size": 2.0}}}, {"quantity": "the segregation energy from a deep layer to the lowest site in the second outermost layer of the atoms that it replaces, with any cover left in place, in eV", "methods_and_checks": ["Plane-wave PAW DFT on slabs in the DFT code, with no zero-point terms. The structures were relaxed with r²SCAN+rVV10, and any other method is a single point on those. This sort of step missed our check against measurements. Against 6 measured segregation enthalpies on Si(001) and Ge(001), r²SCAN+rVV10 was off by 0.29 eV on average (53% of their mean size), and too low in 4. On the same structures the error was 0.30 eV (53%) in HSE06-D3(BJ), 0.26 eV (47%) in rev-vdW-DF2, 0.28 eV (51%) in RPBE. Of 9 differences over 0.3 eV between those cases, r²SCAN+rVV10 had the right sign in 8, and was off by 0.39 eV (72%) on average. The references are all one laboratory's, from growth that may not have reached equilibrium, and no compound was checked. RPBE has no dispersion term, so can put a state that dispersion binds, as it does a large adsorbed molecule, far too high. The methods' agreement is therefore also counted without it. "], "members": [{"member": "C sites", "r²SCAN+rVV10": -0.13, "HSE06-D3(BJ)": -0.15, "rev-vdW-DF2": -0.11, "RPBE": -0.11}, {"member": "Si sites", "note": "Its own record lists a doubt.", "r²SCAN+rVV10": -0.45, "HSE06-D3(BJ)": -0.47, "rev-vdW-DF2": -0.36, "RPBE": -0.36}], "agreement": {"margin": 0.03, "all methods but RPBE": {"on_each_member's_sign": {"agree": 2, "disagree": 0}, "on_each_pair's_order": {"agree": 1, "disagree": 0}}, "all methods": {"on_each_member's_sign": {"agree": 2, "disagree": 0}, "on_each_pair's_order": {"agree": 1, "disagree": 0}}, "HSE06-D3(BJ) against r²SCAN+rVV10": {"on_each_member's_sign": {"agree": 2, "disagree": 0}, "on_each_pair's_order": {"agree": 1, "disagree": 0}, "mean_difference": -0.02, "mean_absolute_difference_as_percent_of_the_mean_size": 6.9, "mean_absolute_difference_in_changes_between_members_as_percent_of_their_mean_size": 0.0}, "rev-vdW-DF2 against r²SCAN+rVV10": {"on_each_member's_sign": {"agree": 2, "disagree": 0}, "on_each_pair's_order": {"agree": 1, "disagree": 0}, "mean_difference": 0.055, "mean_absolute_difference_as_percent_of_the_mean_size": 19.0, "mean_absolute_difference_in_changes_between_members_as_percent_of_their_mean_size": 21.9}, "RPBE against r²SCAN+rVV10": {"on_each_member's_sign": {"agree": 2, "disagree": 0}, "on_each_pair's_order": {"agree": 1, "disagree": 0}, "mean_difference": 0.055, "mean_absolute_difference_as_percent_of_the_mean_size": 19.0, "mean_absolute_difference_in_changes_between_members_as_percent_of_their_mean_size": 21.9}}}]}